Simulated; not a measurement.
{"formula": "LiBaMnO3", "space_group": "Cmcm", "property": "phonon spectrum", "method": {"name": "harmonic phonons by finite displacements in r²SCAN+U", "program": "The DFT code for the forces and phonopy 4.13 for the interpolation, with our own scripts for the force constants and sums", "known_error": "In our tests of r²SCAN on magnetic insulators, mostly with a U, the highest optical frequency at Γ, without any longitudinal shift, was typically 1% from the measured one and at worst 35% (17 crystals), and the entropy, which lacks the spins' part, up to 22% too low (4)."}, "notes": ["The force constants are from frozen waves at 6 distinct wavevectors, on a superlattice that is at least 10 Å across.", "The LO–TO splitting is from Born charges and ε∞ found by perturbation theory with PBEsol+U, on the crystal as relaxed in PBEsol+U, with a U of 3.9 eV on Mn, so the longitudinal modes and the highest frequency are less sure than the rest.", "The optical frequencies at Γ are without the shift of the longitudinal modes.", "The sums over the modes are given whether or not the crystal survives to each temperature, and leave out anharmonicity, thermal expansion and the spins' part.", "An instability between the calculated wavevectors could be missed, as could a weak one to a uniform strain.", "The Debye temperature is that of a Debye spectrum with the same mean frequency, and can lie far from the usual one, which rests on the sound waves.", "The dispersion's lines are in the reciprocal axes of the conventional cell, and run from Γ up to the wave that doubles the primitive cell. A point with * is interpolated, which is least sure for the lowest branches, and can make a real mode imaginary. At ζ = 0 the longitudinal modes have their shift for that direction.", "Wavevectors q are in the reciprocal axes of the conventional cell. After ≡ comes the shortest equivalent one.", "The remaining notes are on the crystal's structure and ground state.", "In our tests on oxides, the gap in r²SCAN with a U missed measured ones by 0.5 eV on average, and was about as often too wide as too narrow.", "r²SCAN+U can choose the wrong magnetic order, or give one to a crystal that really has none."], "values": {"has_imaginary_modes": false, "highest_frequency_cm-1": 655, "optical_frequencies_at_gamma_cm-1": [69, 79, 80, 100, 117, 119, 132, 146, 174, 231, 234, 239, 250, 256, 282, 326, 329, 336, 343, 347, 377, 386, 392, 420, 436, 461, 488, 489, 519, 566, 575, 606, 621], "highest_longitudinal_frequency_at_gamma_cm-1": 641, "frequencies_at_zone_boundary_cm-1": {"q = (1, 0, 0) ≡ (0, 1, 0)": [45, 53, 64, 78, 84, 88, 112, 119, 135, 137, 169, 190, 222, 230, 230, 239, 256, 278, 313, 339, 339, 343, 354, 376, 378, 391, 426, 461, 461, 507, 519, 559, 566, 575, 608, 624], "q = (1/2, 1/2, 0)": [54, 69, 73, 75, 78, 106, 108, 131, 139, 145, 166, 198, 232, 232, 274, 274, 294, 301, 305, 326, 346, 367, 376, 393, 408, 422, 449, 452, 484, 486, 490, 499, 541, 602, 610, 648], "q = (0, 0, 1/2)": [54, 54, 60, 60, 106, 106, 133, 133, 143, 143, 155, 155, 254, 254, 271, 271, 288, 288, 316, 316, 340, 340, 375, 375, 416, 416, 450, 450, 485, 485, 494, 494, 578, 578, 655, 655], "q = (1/2, 1/2, 1/2)": [68, 68, 73, 73, 114, 114, 133, 133, 178, 178, 212, 212, 250, 250, 267, 267, 299, 299, 307, 307, 347, 347, 399, 399, 421, 421, 462, 462, 483, 483, 511, 511, 574, 574, 610, 610], "q = (1, 0, 1/2) ≡ (0, 1, 1/2)": [80, 80, 86, 86, 98, 98, 151, 151, 155, 155, 178, 178, 237, 237, 248, 248, 263, 263, 331, 331, 344, 344, 360, 360, 437, 437, 450, 450, 485, 485, 495, 495, 575, 575, 639, 639]}, "dispersion_cm-1": {"(ζ, 0, 0)": {"ζ = 0": [0, 0, 0, 69, 79, 80, 100, 117, 132, 146, 146, 174, 231, 234, 250, 256, 260, 282, 326, 329, 336, 347, 377, 386, 392, 420, 436, 452, 461, 488, 489, 519, 575, 606, 621, 634], "ζ = 1/2*": [42, 65, 67, 78, 86, 99, 110, 133, 135, 155, 168, 197, 228, 231, 271, 275, 296, 301, 310, 329, 344, 368, 369, 393, 403, 433, 445, 452, 484, 486, 492, 499, 543, 597, 610, 649], "ζ = 1": [45, 53, 64, 78, 84, 88, 112, 119, 135, 137, 169, 190, 222, 230, 230, 239, 256, 278, 313, 339, 339, 343, 354, 376, 378, 391, 426, 461, 461, 507, 519, 559, 566, 575, 608, 624]}, "(0, ζ, 0)": {"ζ = 0": [0, 0, 0, 69, 79, 80, 100, 119, 132, 146, 174, 175, 231, 234, 239, 250, 256, 282, 329, 336, 343, 347, 357, 377, 386, 392, 420, 438, 461, 488, 519, 566, 575, 580, 606, 624], "ζ = 1/2*": [32, 42, 77, 77, 83, 87, 90, 126, 127, 150, 162, 169, 225, 230, 232, 249, 271, 273, 332, 332, 339, 340, 352, 377, 382, 392, 423, 455, 461, 494, 519, 566, 570, 575, 607, 625], "ζ = 1": [45, 53, 64, 78, 84, 88, 112, 119, 135, 137, 169, 190, 222, 230, 230, 239, 256, 278, 313, 339, 339, 343, 354, 376, 378, 391, 426, 461, 461, 507, 519, 559, 566, 575, 608, 624]}, "(0, 0, ζ)": {"ζ = 0": [0, 0, 0, 69, 80, 100, 104, 117, 119, 132, 146, 183, 231, 234, 239, 250, 282, 284, 326, 336, 343, 343, 347, 377, 386, 392, 420, 436, 488, 489, 519, 566, 575, 606, 621, 641], "ζ = 1/4*": [25, 34, 66, 74, 84, 104, 119, 120, 137, 146, 160, 164, 217, 252, 259, 261, 279, 297, 311, 334, 341, 342, 355, 381, 401, 416, 426, 429, 487, 487, 502, 545, 568, 596, 640, 649], "ζ = 1/2": [54, 54, 60, 60, 106, 106, 133, 133, 143, 143, 155, 155, 254, 254, 271, 271, 288, 288, 316, 316, 340, 340, 375, 375, 416, 416, 450, 450, 485, 485, 494, 494, 578, 578, 655, 655]}}, "density_of_states": {"bin_width_cm-1": 40, "percent_of_modes": [0, 9, 8, 9, 6, 4, 8, 8, 8, 7, 7, 5, 8, 3, 4, 5, 1]}, "mean_frequency_cm-1": 310, "mean_frequency_by_element_cm-1": {"Li": 383, "Ba": 95, "Mn": 289, "O": 365}, "debye_temperature_of_the_mean_frequency_K": 595, "widest_gap_cm-1": 0, "zero_point_energy_meV_per_atom": 57.7, "vibrational_free_energy_meV_per_atom": {"50 K": 57, "100 K": 55, "200 K": 44, "298 K": 25, "600 K": -72, "1000 K": -258}, "vibrational_entropy_J_per_K_mol_atoms": {"50 K": 2.0, "100 K": 6.4, "200 K": 15.2, "298 K": 22.6, "600 K": 38.1, "1000 K": 50.3}, "isochoric_heat_capacity_J_per_K_mol_atoms": {"50 K": 4.0, "100 K": 9.1, "200 K": 16.5, "298 K": 20.2, "600 K": 23.5, "1000 K": 24.4}, "isochoric_specific_heat_at_298_K_J_per_g_K": 0.489, "mean_on_site_force_constant_N_per_m": {"Li": 63, "Ba": 94, "Mn": 339, "O": 151}, "rms_displacement_along_one_axis_at_298_K_Å": {"Li": 0.114, "Ba": 0.096, "Mn": 0.07, "O": 0.102}, "rms_displacement_along_one_axis_at_0_K_Å": {"Li": 0.084, "Ba": 0.039, "Mn": 0.038, "O": 0.063}, "rms_displacement_by_axis_at_298_K_Å": {"Li": {"a": 0.119, "b": 0.098, "c": 0.122}, "Ba": {"a": 0.088, "b": 0.1, "c": 0.099}, "Mn": {"a": 0.067, "b": 0.074, "c": 0.07}, "O": {"a": 0.085, "b": 0.126, "c": 0.091}}}, "structure": {"cell": {"a": 5.469, "b": 10.305, "c": 5.435}, "sites": [["Li", "4c", 0, 0.0742, 0.25], ["Ba", "4c", 0, 0.7786, 0.25], ["Mn", "4c", 0, 0.4625, 0.25], ["O", "4c", 0, 0.262, 0.25], ["O", "8e", 0.2596, 0, 0]], "relaxed_in": "r²SCAN+U (U = 1.7 eV on Mn)", "starting_structure": "a calculated one from the Alexandria database"}, "ground_state": {"method": "r²SCAN+U", "program": "dft", "energy_above_hull_meV_per_atom": 18, "magnetic_order": "antiferromagnetic"}, "notes_on_the_results": {"notes": ["The zone's boundary is listed only where a wave doubles the cell. The softest mode there has 95% of its kinetic energy on Ba, and moves the atoms mostly along c. Ba moves furthest.", "The spectrum has no gap wider than 6 cm⁻¹.", "The forces are those of its calculated antiferromagnetic order at 0 K."]}, "run_times": {"this_property": ["r²SCAN+U single point (12 atoms, 192 k-points, spin-polarised): 58 s on 4 vCPUs (Intel Xeon).", "r²SCAN+U single point, 50 runs (spin-polarised): from 19 s (12 atoms, 192 k-points) to 74 s (24 atoms, 96 k-points) on 16 vCPUs, summing to 38 min.", "PBEsol+U single point, 5 runs (12 atoms, spin-polarised): from 8 s (36 k-points, light settings) to 34 s (256 k-points) on 4 vCPUs (Intel Xeon), summing to 78 s.", "PBEsol+U search for the lowest filling of the orbitals, 2 runs (12 atoms, 3×3×3 k-mesh, spin-polarised, light settings): 9 to 10 s each on 4 vCPUs (Intel Xeon).", "PBEsol+U relaxation (12 atoms, 72 k-points, spin-polarised, 6 steps): 26 s on 4 vCPUs (Intel Xeon).", "PBEsol+U single point with band energies (12 atoms, 256 k-points, bands at 85 k-points, spin-polarised): 29 s on 16 vCPUs (Intel Xeon).", "PBEsol+U single point with band energies, 2 runs (12 atoms, 256 k-points, spin-polarised): 36 s (bands at 30 k-points) and 39 s (bands at 9 k-points) on 4 vCPUs (Intel Xeon).", "PBEsol+U DFPT permittivity and Born charges with their ground state (12 atoms, 96 k-points, further k-points of its own for the field's response, spin-polarised): 29 s on 16 vCPUs (Intel Xeon).", "phonopy, phonon spectrum and thermal properties from given force constants (12 atoms): 3 s on 4 vCPUs (AMD EPYC).", "phonopy, phonon density of states from given force constants (12 atoms): 2 s on 4 vCPUs (AMD EPYC).", "phonopy, phonon dispersion from given force constants (12 atoms): 1 s on 4 vCPUs (AMD EPYC).", "Together these used 11 vCPU-hours."]}}